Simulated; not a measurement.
{"formula": "U2C2S", "space_group": "C2/c", "property": "magnetic ground state among collinear orders", "method": {"name": "r²SCAN", "program": "dft", "known_error": "On compounds of Ce, Yb and the actinides in our tests, it told rightly whether a magnet has a net moment or is an antiferromagnet in 29 of 41, and gave moments to 30 of 43 that have no magnetic order. Its competing phases and elements may have used any of our builds. Put on one zero, their energies agreed within 0.13 meV per atom in nine of ten, but about one magnetic run in fifty ended in another state."}, "notes": ["The moments are spins alone, and a site's is that within a sphere whose radius is about 0.4 of its atom's shortest bond.", "The values with spin–orbit coupling rest on a further run, with no atom moved and the spins started along c. All the others leave it out. A small change in an actinide's spin doesn't show that the coupling matters little.", "A partly filled 5f shell has several states in r²SCAN, and a calculation can end in one that is up to 0.1 eV per atom above the lowest, with another gap and another ranking of the magnetic orders. In our tests, r²SCAN's volumes for metals with moments on uranium ran from 4% too small to 7% too large.", "The moments on uranium are the spins alone, without the orbital moment, which opposes the spin and is usually as large or larger. The real moments on uranium, and their order, may be quite different, and in many such metals they vanish.", "DFT can miss strong correlation in the 5f bands of uranium, so the real states at the Fermi level may be quite different.", "r²SCAN can give a metal moments that are too large, or that the real one lacks, and can choose the wrong order."], "caution": "Some of these results are doubtful; see the notes after them.", "values": {"magnetic_order": "antiferromagnetic", "kind_of_order_is_decided_in_this_method": true, "net_moment_μB_per_formula_unit": 0.0, "site_moments_μB": {"U": [1.74, -1.74], "C": 0.0}, "with_spin_orbit": {"sizes_of_spin_moments_μB": {"U": 1.54}}, "without_it_on_the_same_k_points": {"sizes_of_spin_moments_μB": {"U": 1.74}}, "list_of_orders": [{"order": "the ground state's order (spins opposed in 1/4 of the U–U pairs at 3.59 Å, half at 3.90 Å, none at 4.14 Å, none at 5.67 Å and all at 5.80 Å)", "energy_meV_per_magnetic_atom": -2.0}, {"order": "parallel spins", "energy_meV_per_magnetic_atom": 0}, {"order": "spins opposed in 1/4 of the U–U pairs at 3.59 Å, half at 3.90 Å, all at 4.14 Å, all at 5.67 Å and none at 5.80 Å", "energy_meV_per_magnetic_atom": 11.8}, {"order": "spins opposed in half of the U–U pairs at 3.59 Å, all at 3.90 Å, all at 4.14 Å, all at 5.67 Å and all at 5.80 Å", "energy_meV_per_magnetic_atom": 12.1}]}, "structure": {"cell": {"a": 13.533, "b": 4.017, "c": 6.42, "beta": 101.99}, "sites": [["U", "8f", 0.139, 0.1976, 0.1468], ["C", "8f", 0.2206, 0.3715, 0.532], ["S", "4e", 0, 0.7055, 0.25]], "relaxed_in": "r²SCAN", "starting_structure": "a guess, made by putting other elements into another crystal's structure, and relaxing or resizing it with learned potentials"}, "ground_state": {"method": "r²SCAN", "program": "dft", "energy_above_hull_meV_per_atom": 0}, "notes_on_the_results": {"notes": ["By their coarse meshes of k-points, the list's energies can be several meV off.", "Spins are parallel out to 3.58 Å, and opposed in half of the U–U pairs at 3.63 Å and in half at 3.89 Å. The spins form (110) layers 1.3 Å apart, three up and three down. The pairs that S bridges at over 140° are U–S–U at 5.67 Å (164°), all parallel; and U–S–U at 5.84 Å (179°), all opposed.", "This is the lowest state found from 15 collinear starts. The list's distances and energies, per U, are from rougher runs with fewer k-points, on the structure relaxed from parallel spins. With the two compared states relaxed and with the full k-points, this state lies 8.0 meV per U below parallel spins. The list leaves out further states, from +14.4 up.", "In its magnetic order, a distortion shifts atoms by up to 0.01 Å, which is averaged out in the structure that is given.", "Spin–orbit coupling takes the ground state's density of states at the Fermi level from 0.55 to 0.67 per eV per atom."]}}